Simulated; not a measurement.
{"subject": "Diffusion of one Os adatom on Mg(0001)", "series": ["Adatoms on Mg(0001), in which the adatom changes", "Os adatoms on metals' close-packed faces, in which the substrate's metal changes"], "substrate": "The cell has Mg₆₄ and one adatom, in 12.71 × 12.71 Å at 60°, and is 23.2 Å high. It was cut from the hcp crystal (a = 3.177 Å in r²SCAN+rVV10, and r²SCAN+rVV10's c/a of 1.618), with close-packed rows along x, and its lowest 32 atoms are held. The clean slab was relaxed in each semilocal method, also from one random shake, which found nothing lower by over 0.02 eV. No other reconstruction was tried, whatever the real face does.", "method": {"r²SCAN+rVV10": "Plane-wave PAW in the DFT code, with a cutoff of 570 eV (the middle of a smooth one), 3 × 3 k-points centred on Γ, Gaussian smearing of 0.15 eV extrapolated to zero, and a dipole correction. Spin is collinear, with a free moment. Each site and saddle is converged to 0.03 eV/Å on DFT's own forces, and each saddle's DFT curvature along its path is negative or nearly zero, unless a doubt says otherwise. Forces had an SCF tolerance of 1e-6 eV an atom, which is looser than the default. Each energy had the default, and the program's search for lower electronic states.", "PBEsol": "Converged in the same way at its own lattice constant (-0.0%), with a cutoff of 420 eV. Its points began at r²SCAN+rVV10's, and it had no search of its own for other sites or paths.", "RPBE": "Converged in the same way at its own lattice constant (+1.7%), with a cutoff of 420 eV. Its points began at r²SCAN+rVV10's, and it had no search of its own for other sites or paths.", "search": "The learned potential PET-MAD-S v1.6.0 and then PET-OMat-S v1.0.0, corrected to this case's 22 r²SCAN+rVV10 points, proposed the structures. From 6 unlike places it found 2 sites and traced 3 paths between sites, and 2 exchanges with one surface atom, of which DFT followed the lowest if it came within about 0.6 eV of the hops. Every energy here is DFT's, but which sites a saddle joins, and the stability of each point in other directions, rest on that corrected potential.", "left_out": "The energies have no zero-point or thermal part, and no spin–orbit coupling. The cell is neutral, and the surface has no defects but those named."}, "known_errors": ["Against 87 measured barriers on flat faces, mostly of metals, r²SCAN+rVV10's median error is 26% (0.08 eV), more often too high than too low, which misses our mark of 20%. Between cases that share an adatom or a substrate and differ by over 0.1 eV, it has the right order in 169 of 186 pairs, with a mean error of 47% of the mean difference. The measurements have errors too, and those of different laboratories sometimes differ severalfold. On the 67 that all three have, the median errors are 25% in r²SCAN+rVV10, 26% in PBEsol and 19% in RPBE.", "Against 26 measured adsorption energies of metal atoms, nearly all on metals, r²SCAN+rVV10's median error is 26% (0.53 eV; always guessing the measured median gives 15%), and it binds too strongly in 21. That misses our mark of 10%.", "A harder search from other starts, begun on another potential, was made for 24 random cases of this sort. It changed none of 31 barriers by over 0.03 eV, and 2 more had a value in only one of the searches. Rearranged structures are only met by chance, and it met one over 0.1 eV below the usual search's lowest in 1 of those cases. In one its lowest site was 1.6 eV (20%) higher.", "In 15 random cases on flat metals, two more layers with a finer k-mesh and more vacuum changed barriers by a mean of 0.01 eV (2% of their mean size) and at most 0.03 eV, and adsorption energies by a mean of 0.04 eV (1% or less of their mean size) and at most 0.14 eV. In 1 case the larger cell gave no barrier. In one more the two cells' lowest sites were unlike structures, 2.8 eV apart.", "In 11 random cases on flat metals, a wider cell changed barriers by a mean of 0.01 eV (3% of their mean size) and at most 0.07 eV, and adsorption energies by a mean of 0.04 eV (1% of their mean size) and at most 0.11 eV. In one more the two cells' lowest sites were unlike structures, 1.1 eV apart."], "meanings": "An adsorption energy is from the clean slab and the free atom, and is negative where the atom binds. A barrier for hopping is the highest saddle on the lowest route that was found from the adatom's lowest site to a copy of it, less that site's energy. A structure counts as rearranged, and not as a site, if an atom of the slab has left its place, or if the adatom lies over 2 Å below where it would touch the slab from above (by covalent radii). In an exchange the adatom takes a surface atom's place, and that atom becomes the adatom. Its barrier also counts from the lowest site.", "doubts": ["Some of these results are doubtful; see the notes after them."], "energies_eV": {"barrier for exchange with a surface atom": {"r²SCAN+rVV10": 0.08, "PBEsol": 0.024, "RPBE": 0.068}, "adsorption energy": {"r²SCAN+rVV10": -3.862, "PBEsol": -4.715, "RPBE": -3.575}, "energy after an exchange, from the adatom's lowest site": {"r²SCAN+rVV10": -3.289}, "adsorption energy in the rearranged structure": {"r²SCAN+rVV10": -7.151}}, "not_found": ["The barrier for hopping in the easiest direction isn't given in r²SCAN+rVV10, PBEsol and RPBE, as r²SCAN+rVV10's lowest route runs below the site from which it starts, by 0.11 eV on the corrected potential, so the atom may be trapped on the way. That route's top lies 0.10, 0.07 and 0.11 eV above the site."], "agreement_between_methods": ["The adsorption energy spans 1.140 eV among these 3 methods, or 28% of their mean size.", "They agree on the sign of each energy that more than one of them gives."], "rates_per_second": {"about": "At 25, 100, 250 and 400 °C, for crossing one copy of that saddle from the site that its barrier counts from, by transition-state theory with no tunnelling or recrossing. The prefactors haven't been checked against measurements, and an error of 0.1 eV in a barrier changes a rate 49-fold at 25 °C and 5.6-fold at 400 °C.", "exchange with a surface atom": {"prefactor": "6.2e12, 7.8e12, 1.1e13, 1.4e13 (assumed to be kT/h, so these rates may be tenfold off or more)", "note": "The barrier is under 3 kT from 25 °C in PBEsol and RPBE, and from 100 °C in r²SCAN+rVV10. The motion is then no longer by separate hops, and the rate is only a scale.", "r²SCAN+rVV10": "2.8e11, 6.5e11, 1.8e12, 3.5e12", "PBEsol": "2.4e12, 3.7e12, 6.4e12, 9.3e12", "RPBE": "4.4e11, 9.4e11, 2.4e12, 4.3e12", "fastest_over_slowest": "8.8, 5.7, 3.5, 2.6"}}, "routes_in_r²SCAN+rVV10": {"barrier for exchange with a surface atom": "On the corrected potential the Mg atom that is pushed out ends 1.6 Å from where the adatom was."}, "sites_and_saddles_in_r²SCAN+rVV10": {"lowest site": {"place": "a bridge", "nearest_neighbours_A": "2 Mg at 2.52, 1 Mg at 2.73, 1 Mg at 2.75", "height_over_the_clean_slab's_outermost_atom_A": 1.41, "most_displaced_atom_of_the_slab": "Mg, by 0.39 Å", "adatom's_Hirshfeld_moment_muB": 1.8, "cell's_moment_muB": 1.62, "change_in_the_work_function_eV": 0.06, "atoms_around_the_adatom_A": "Os 0.00 0.00 0.00; Mg 0.93 -1.64 -1.67; Mg -0.95 1.62 -1.67; Mg 2.10 1.21 -1.26; Mg -2.14 -1.24 -1.19; Mg -0.76 -0.44 -4.06"}, "saddle of the hop, whose barrier isn't given": {"energy_over_the_lowest_site_eV": 0.098, "nearest_neighbours_A": "1 Mg at 2.45, 1 Mg at 2.58, 1 Mg at 2.63, 1 Mg at 2.90", "height_over_the_clean_slab's_outermost_atom_A": 1.19, "most_displaced_atom_of_the_slab": "Mg, by 0.78 Å", "adatom's_Hirshfeld_moment_muB": 1.73, "cell's_moment_muB": 1.66, "change_in_the_work_function_eV": 0.06, "adatom's_rough_share_of_the_motion_along_the_path": 0.33, "atoms_around_the_adatom_A": "Os 0.00 0.00 0.00; Mg -1.31 1.05 -1.79; Mg 0.83 -2.13 -1.20; Mg 2.26 0.61 -1.19; Mg -2.17 -1.72 -0.87; Mg 0.60 3.18 -0.89; Mg -0.86 -1.11 -3.84"}, "saddle of the exchange": {"energy_over_the_lowest_site_eV": 0.08, "nearest_neighbours_A": "1 Mg at 2.47, 1 Mg at 2.54, 1 Mg at 2.65, 1 Mg at 2.78", "height_over_the_clean_slab's_outermost_atom_A": 1.13, "most_displaced_atom_of_the_slab": "Mg, by 0.83 Å", "adatom's_Hirshfeld_moment_muB": 1.67, "cell's_moment_muB": 1.65, "change_in_the_work_function_eV": 0.07, "adatom's_rough_share_of_the_motion_along_the_path": 0.36, "atoms_around_the_adatom_A": "Os 0.00 0.00 0.00; Mg -0.46 1.76 -1.66; Mg 1.31 -1.85 -1.15; Mg -1.83 -1.61 -1.04; Mg 2.41 0.98 -0.97; Mg -3.35 1.11 -1.03; Mg -0.31 -0.62 -3.63"}, "end of the exchange": {"energy_over_the_lowest_site_eV": -3.289, "nearest_neighbours_A": "1 Mg at 2.45, 3 Mg at 2.75", "height_over_the_clean_slab's_outermost_atom_A": -0.54, "most_displaced_atom_of_the_slab": "Mg, by 1.91 Å, with its neighbours 1 Os at 2.45 Å", "place": "in the place of the atom that it pushed out", "adatom's_Hirshfeld_moment_muB": 0.0, "change_in_the_work_function_eV": -0.39, "atoms_around_the_adatom_A": "Os 0.00 0.00 0.00; Mg 0.00 0.00 2.45; Mg 1.53 0.89 -2.10; Mg -1.54 0.89 -2.10; Mg 0.00 -1.77 -2.10; Mg -1.46 2.53 0.47; Mg 1.46 -2.53 0.47; Mg 2.92 0.00 0.47; Mg -1.46 -2.53 0.47; Mg 1.46 2.53 0.47; Mg -2.92 0.00 0.47"}}, "clean_surface": {"work_function_eV": {"r²SCAN+rVV10": 3.96, "PBEsol": 3.86, "RPBE": 3.73}}, "free_atom": {"moment_muB": {"r²SCAN+rVV10": 4.0, "PBEsol": 4.0, "RPBE": 4.0}}, "notes_on_the_results": {"doubts": ["The search met a structure in which the atom has gone beneath the surface, or displaced or reacted with its atoms, and which is 3.29 eV lower in r²SCAN+rVV10. So any barriers are those of a metastable adatom. In r²SCAN+rVV10 that structure is the exchange's end.", "The methods give the adatom unlike spins at its lowest site, with 1.8 μB in r²SCAN+rVV10, 0.4 μB in PBEsol and 1.2 μB in RPBE."]}, "run_times": ["r²SCAN+rVV10 relaxation of a bulk metal in the DFT code (2 atoms): 15 s on 8 vCPUs (AMD EPYC).", "r²SCAN+rVV10 relaxation of a clean slab (64 atoms): 142 s on 16 vCPUs (AMD EPYC).", "search for sites and paths on the learned potential PET-MAD-S v1.6.0 (65 atoms): 179 s on 8 vCPUs (Intel Xeon).", "r²SCAN+rVV10 single points that steer the search in the DFT code, 6 runs (65 atoms): 15 to 18 s each on one H100.", "search for sites and paths on the learned potential PET-OMat-S v1.0.0, corrected to the DFT points so far, 2 runs (65 atoms): 201 to 265 s each on 8 vCPUs (AMD EPYC, Intel Xeon).", "r²SCAN+rVV10 points that settle a minimum, and its search for lower states, in the DFT code, 3 runs (65 atoms): 33 to 46 s each on one H100.", "r²SCAN+rVV10 points that settle a saddle, and its search for lower states, in the DFT code, 2 runs (65 atoms): 48 to 59 s each on one H100.", "r²SCAN+rVV10 single point of a clean slab, with the search for lower states, in the DFT code (64 atoms): 24 s on one H100.", "r²SCAN+rVV10 states of a free atom in the DFT code (1 atoms): 363 s on 8 vCPUs (AMD EPYC).", "PBEsol relaxation of a bulk metal in the DFT code (2 atoms): 7 s on 8 vCPUs (AMD EPYC).", "PBEsol relaxation of a clean slab, 2 runs (64 atoms): 26 to 138 s each on 16 vCPUs (AMD EPYC, Intel Xeon).", "PBEsol single point of a clean slab, with the search for lower states, in the DFT code (64 atoms): 162 s on 16 vCPUs (Intel Xeon).", "PBEsol states of a free atom in the DFT code (1 atoms): 23 s on 8 vCPUs (AMD EPYC).", "PBEsol points that settle a minimum, and its search for lower states, in the DFT code (65 atoms): 26 s on one H100.", "PBEsol points that settle a saddle, and its search for lower states, in the DFT code, 2 runs (65 atoms): 45 to 49 s each on one H100.", "RPBE relaxation of a bulk metal in the DFT code (2 atoms): 7 s on 8 vCPUs (AMD EPYC).", "RPBE relaxation of a clean slab, 2 runs (64 atoms): 17 to 274 s each on 16 vCPUs (AMD EPYC, Intel Xeon).", "RPBE single point of a clean slab, with the search for lower states, in the DFT code (64 atoms): 136 s on 16 vCPUs (AMD EPYC).", "RPBE states of a free atom in the DFT code (1 atoms): 55 s on 8 vCPUs (AMD EPYC).", "RPBE points that settle a minimum, and its search for lower states, in the DFT code (65 atoms): 28 s on one H100.", "RPBE points that settle a saddle, and its search for lower states, in the DFT code, 2 runs (65 atoms): 35 to 39 s each on one H100."]}